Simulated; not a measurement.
{"formula": "Pd3Pt3In2", "space_group": "Pmmm", "property": "relaxed structure and formation energy", "method": {"name": "r²SCAN", "program": "our DFT code", "known_error": "On alloys and other crystals with few anions or none in our tests, it missed measured formation enthalpies by 0.05 eV per atom and volumes by 1.5% on average. Its competing phases and elements may have used any of our builds. Put on one zero, their energies agreed within 0.13 meV per atom in nine of ten, but about one magnetic run in fifty ended in another state."}, "notes": ["A learned potential took the relaxation's first steps, and DFT finished it. No distortion of lower symmetry was looked for, except any that an order of spins or orbitals brings, so the crystal may be unstable against one.", "The values with spin–orbit coupling rest on a further run, with no atom moved. All the others leave it out. In our tests on six compounds, our DFT code and VASP differed by 0.01 eV per atom on average in the coupling's effect on the formation energy.", "The hull is built from a list of measured and predicted phases of these elements, in the same method. Most of those were relaxed by a learned potential and then loosely by DFT, which in a few left the potential's cell as it was.", "In our tests the cohesive energies of 22 transition metals missed by 0.4 eV per atom on average, and a compound carries its elements' errors in proportion.", "The states at the Fermi level are averaged over about 0.1 eV.", "A label such as Pd1 counts that element's sites, in the structure's order.", "The formation energy is relative to fcc Pd (ferromagnetic in r²SCAN, unlike the real metal; the moments lower that metal by about 10 meV per Pd atom), fcc Pt and tetragonal In.", "Our list of phases has no other structure of this formula, so none was compared."], "values": {"formation_energy_eV_per_atom": -0.457, "energy_above_hull_meV_per_atom": 11, "cohesive_energy_eV_per_atom": 4.72, "band_gap_eV": 0.0, "states_at_fermi_level_per_eV_per_atom": 0.81, "unenhanced_sommerfeld_coefficient_mJ_per_K2_per_mol_of_atoms": 1.9, "density_g_per_cm3": 14.64, "volume_Å3_per_atom": 16.08, "magnetic_order": "none", "formation_energy_with_spin_orbit_eV_per_atom": -0.442, "band_gap_with_spin_orbit_eV": 0.0, "states_at_fermi_level_with_spin_orbit_per_eV_per_atom": 0.76, "dimensions_of_bonding": 3, "is_polar": false, "nearest_neighbours_Å": {"Pd–In": 2.82, "Pd–Pt": 2.82, "Pt–Pt": 2.82}, "neighbours": {"Pd1": "4 Pt at 2.82 Å, 4 In at 2.82 Å and 4 Pd at 2.85 Å [cuboctahedron]", "Pd2": "4 In at 2.82 Å, 6 Pt (4 at 2.83 and 2 at 2.85 Å) and 2 Pd at 2.85 Å [cuboctahedron]", "Pt1": "4 Pt at 2.82 Å, 4 In at 2.84 Å and 4 Pd at 2.85 Å [cuboctahedron]", "Pt2": "8 Pd (4 at 2.82 and 4 at 2.83 Å) and 4 In at 2.84 Å [cuboctahedron]", "Pt3": "4 Pt at 2.82 Å, 4 Pd at 2.83 Å and 4 In at 2.86 Å [cuboctahedron]", "In": "6 Pd at 2.82 Å and 6 Pt (4 at 2.84 and 2 at 2.86 Å) [cuboctahedron]"}, "shortest_distances_of_other_pairs_Å": {"In–In": 3.96}, "lowest_mixture_of_other_formulas": [{"formula": "Pd3In", "space_group": "I4/mmm", "share_of_atoms": 0.5, "formation_energy_eV_per_atom": -0.503, "structure_is_from": "the Materials Project"}, {"formula": "Pt3In", "space_group": "Pm-3m", "share_of_atoms": 0.5, "formation_energy_eV_per_atom": -0.433, "structure_is_from": "the Materials Project"}], "energy_above_that_mixture_meV_per_atom": 11}, "structure": {"cell": {"a": 3.957, "b": 4.009, "c": 8.109}, "sites": [["Pd", "1a", 0, 0, 0], ["Pd", "2r", 0, 0.5, 0.2503], ["Pt", "1c", 0, 0, 0.5], ["Pt", "1f", 0.5, 0.5, 0], ["Pt", "1h", 0.5, 0.5, 0.5], ["In", "2s", 0.5, 0, 0.2482]], "relaxed_in": "r²SCAN", "before_relaxation": {"source": "a calculated one from the Alexandria database", "space_group": "Pmmm", "cell": {"a": 4.009, "b": 4.039, "c": 8.155}, "sites": [["Pd", "1a", 0, 0, 0], ["Pd", "2r", 0, 0.5, 0.2505], ["Pt", "1c", 0, 0, 0.5], ["Pt", "1f", 0.5, 0.5, 0], ["Pt", "1h", 0.5, 0.5, 0.5], ["In", "2s", 0.5, 0, 0.2482]]}}, "notes_on_the_results": {"notes": ["The relaxed crystal is itself among the listed phases, one from Alexandria.", "No lower state came from starting with parallel or opposed spins."]}, "run_times": {"relaxation_and_ground_state": ["The learned potential PET-MAD, first guess at the structure, which DFT may not use (8 atoms): 16 s on 4 vCPUs (AMD EPYC).", "Our DFT code, r²SCAN single point, 10 runs (8 atoms): from 11 s (288 k-points, light settings) to 27 s (648 k-points) on 4 vCPUs (AMD EPYC), summing to 2.9 min.", "Our DFT code, r²SCAN single point, 2 runs (16 atoms, spin-polarised, light settings): 21 s (126 k-points) and 23 s (144 k-points) on 16 vCPUs (AMD EPYC).", "Our DFT code, r²SCAN relaxation, 2 runs (8 atoms): 9 s (294 k-points, 6 steps) and 16 s (648 k-points, 4 steps) on 16 vCPUs (AMD EPYC).", "Our DFT code, r²SCAN single point with band energies (8 atoms, 360 k-points, bands at 292 k-points): 11 s on 16 vCPUs (AMD EPYC).", "Our DFT code, r²SCAN single point with density of states (8 atoms, 144 k-points, 1,152-point k-mesh for the density of states): 28 s on 4 vCPUs (AMD EPYC).", "Our DFT code, r²SCAN+SOC single point with density of states (8 atoms, 144 k-points, 1,152-point k-mesh for the density of states): 26 s on 16 vCPUs (AMD EPYC).", "Together these used 43 vCPU-minutes."]}}